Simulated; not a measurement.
{"formula": "NiP2", "space_group": "C2/c", "property": "relaxed structure and ground state", "method": {"name": "PBE", "program": "dft", "in_general": "The crystal is relaxed with density functional theory in a plane-wave PAW code, using PBE, a GGA functional, with spin. DFT starts from a learned potential's guess (PET-MAD or PET-OMat) where that lies near the starting structure, and from the starting structure too where the guess goes far. A few collinear magnetic orders are tried wherever a moment survives, and the relaxation keeps the starting symmetry unless such an order lowers it. All this is at 0 K, for perfectly ordered crystals, without zero-point energy, spin–orbit coupling, a Hubbard U or long-range dispersion forces."}, "structure": {"cell": {"a": 6.504, "b": 5.609, "c": 5.628, "beta": 119.44}, "sites": [["Ni", "4c", 0.25, 0.25, 0], ["P", "8f", 0.1958, 0.1148, 0.3331]], "relaxed_in": "PBE", "starting_structure": "a measured one from the Crystallography Open Database", "before_relaxation": {"space_group": "C2/c", "cell": {"a": 6.352, "b": 5.604, "c": 5.621, "beta": 119.62}, "sites": [["Ni", "4c", 0.25, 0.25, 0], ["P", "8f", 0.1995, 0.1153, 0.3361]]}}, "values": {"volume_Å3_per_atom": 14.9, "density_g_per_cm3": 4.48, "formation_energy_eV_per_atom": -0.391, "band_gap_eV": 0.32, "least_direct_gap_eV": 0.37, "magnetic_order": "none"}, "measured": ["Measured at an unlisted temperature: a = 6.352 Å, b = 5.604 Å, c = 5.621 Å and β = 119.62° (Kristallografiya 45, 974, 2000; COD 1526196). The relaxed volume is 2.8% larger. In the measured cell, the relaxed fractional coordinates put every atom within 0.03 Å of its measured place."], "notes_on_the_results": {"notes": ["Relaxed NiP₂: space group C2/c, 6 atoms in the primitive cell, 14.90 Å³ per atom, 4.48 g/cm³", "Neighbours: Ni has 4 P at 2.21 Å [NiP₄ square]. P has 2 Ni at 2.21 Å and 2 P at 2.24 Å. The shortest Ni–Ni distance is 3.08 Å.", "Formation energy: −0.391 eV per atom, from ferromagnetic fcc Ni (space group Fm-3m) and black P (space group Cmce; measured enthalpies start from red P or else from white P, which lies higher).", "Magnetism: no moments survive from a start with parallel spins.", "Band gap (PBE): 0.32 eV, indirect, from a point near k = (0.42, 0.22, −0.39) to a point near k = (0.5, 0, −0.63). The least direct gap is 0.37 eV, at a point near k = (0.51, 0, −0.62). Here k is in the reciprocal axes of the conventional cell."]}, "run_times": {"this_calculation": ["PBE single point, 3 runs (6 atoms): from 6 s (96 k-points, spin-polarised) to 7 s (480 k-points) on 4 vCPUs (Intel Xeon), summing to 19 s.", "PBE relaxation (6 atoms, 216 k-points, 6 steps): 9 s on 4 vCPUs (Intel Xeon).", "PBE single point with band energies, 4 runs (6 atoms, 245 k-points): from 5 s (bands at 45 k-points) to 9 s (bands at 372 k-points) on 4 vCPUs (Intel Xeon), summing to 26 s.", "Together these used 3.6 vCPU-minutes."]}}